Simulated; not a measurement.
{"material": "A free film of polar orthorhombic (Pca2₁) Hf0.5Zr0.5O2 with (101) faces, 8 layers of cations thick, at +1.5% biaxial strain, with 1 × (OH⁻ added on the polarisation's positive face and H⁺ added on its negative one) in the cell", "series": ["A free film of polar orthorhombic (Pca2₁) Hf0.5Zr0.5O2 with (101) faces, 8 layers of cations thick, with 1 × (OH⁻ added on the polarisation's positive face and H⁺ added on its negative one) in the cell. What changes is the strain.", "A free film of polar orthorhombic (Pca2₁) Hf0.5Zr0.5O2 with (101) faces, 8 layers of cations thick, at +1.5% biaxial strain. What changes is what cancels the polarisation's bound charge.", "A free film of a compound in the phase polar orthorhombic (Pca2₁) with (101) faces, 8 layers of cations thick, at +1.5% biaxial strain, with 1 × (OH⁻ added on the polarisation's positive face and H⁺ added on its negative one) in the cell. What changes is the compound."], "method": "Plane-wave PAW DFT in VASP 6.6.1, with static nuclei and a 600 eV cutoff, on a neutral periodic film of Zr8Hf8O33H2 with 14 Å of vacuum and a dipole correction. It was cut from the crystal's r²SCAN+rVV10 structure (indexed on a cell of 5.248, 5.039 and 5.061 Å at 90.0°, 90.2° and 90.0°), with a face of 5.114 × 7.414 Å at 90.0°. Hf and Zr fill alternate planes, which cross the film. Energies are on a 2×1 k-mesh that is shifted off Γ. Levels are on a 2×2 one with Γ, which can miss a band's edge, and so are HSE06's energies, as differences from r²SCAN+rVV10's. One-shot HSE06 is HSE06's energy and levels on r²SCAN+rVV10's orbitals, without self-consistency. There is no vibrational energy, substrate or electrode. The learned potential PET-MAD, with an electrostatic term of ours, relaxed 792 arrangements of a face on 1 cut of the crystal, with the inside held, and then 48 whole films. It also relaxed 2 starts made from the forms that like films take at another thickness or strain, in a smaller cell or in a like compound, or from its own with Hf and Zr exchanged. With steps from PET-MAD, r²SCAN+rVV10 relaxed 3 structures, and this is the lowest that keeps the phase. The others ended +0.08 and +0.08 eV from it. No larger cell was searched, and no other phase unless this film or a like one fell into it. Every atom was free, with no symmetry. The other functionals' values are single points on that structure and on its crystal's. By our own marks, a film keeps its phase if at most a twentieth of its middle layers' bonds break, as few are new, and as vectors they lie within 0.35 Å of the crystal's on average. A bond that moves by over 1.2 Å counts as broken.", "known_errors": ["We have no measured energy for this sort of ending.", "The crystals' ionisation energies in HSE06, one-shot or self-consistent, against 9 from photoemission on oxides and GaN: 7% off on average (our mark is 10%), and 3 are too large in size; the changes between them are 71% off (mark 50%), and 24 of 27 go the right way. This missed our marks.", "A search with twice the effort, from another seed, found a lower form, by over 0.02 J/m², in 3 of 34 films with an ending or moved ions that keep their phase. The largest gain was 0.09 J/m², or 8% of their mean surface energy.", "The records give the forms so found, but a film with no such start may have missed as much.", "With hydrogen on the faces, the levels depend on which of several nearly tied arrangements is lowest. In 33 of our first 94 watered films with several forms, those within 0.1 eV of each other differed by over 0.5 eV in the vacuum's step, and by up to 1.9 eV, or 30% of an ionisation energy.", "In PBEsol, Quantum ESPRESSO's energies for each area differ from VASP's by 1.1% on average, in 82 of our bare films.", "On average over the 306 of our bare Hf0.5Zr0.5O2 films that had both, one-shot HSE06 differs from self-consistent HSE06 by 0.2% in the energy for each area, +0.05 eV (+0.6%) in the ionisation energy and +0.13 eV (+2.4%) in the gap."], "doubts": ["Some of these results are doubtful; see the notes after them."], "thickness_at_the_crystal's_density_nm": 1.44, "r²SCAN+rVV10_phase": "Of the 81 bonds that its middle has as cut, it has broken 0, and it has made 1 new. As vectors they lie 0.10 Å from the crystal's. The coordination there is 6.8. So it keeps its phase.", "energies": {"about": "The film's energy over that of its crystal under the same strain and the gases, for the area of its two faces, so it's their mean. The cell takes up 1 H2O, as free molecules at 0 K.", "surface_energy_J_per_m2": {"r²SCAN+rVV10": 1.488, "r²SCAN": 1.273, "PBEsol": 1.181, "LDA": 1.328, "one-shot HSE06": 1.171, "HSE06": 1.166, "spread_as_percent_of_the_main_value": 22}, "the_compound's_usual_phase": "monoclinic (P2₁/c)", "the_film's_energy_over_that_phase's_crystal_and_the_gases_meV_per_cation": {"r²SCAN+rVV10": 496.0, "r²SCAN": 442.5, "PBEsol": 423.5, "LDA": 471.8, "one-shot HSE06": 429.6, "HSE06": 428.4}, "its_own_crystal's_part_of_that_meV_per_cation": {"r²SCAN+rVV10": 55.9, "r²SCAN": 66.1, "PBEsol": 74.0, "LDA": 79.1, "one-shot HSE06": 83.3, "HSE06": 83.5}, "energy_of_the_change_from_the_bare_film_eV": {"for": "each pair of charges", "r²SCAN+rVV10": -2.891, "r²SCAN": -2.75, "PBEsol": -2.583, "LDA": -2.845, "one-shot HSE06": -2.509, "HSE06": -2.501, "methods_agree_on_the_sign": "yes"}}, "r²SCAN+rVV10_stress": {"about": "The film's stress beyond its crystal's, as the mean of its two faces. It's positive where a face would shrink, and x is along the cell's first axis.", "surface_stress_N_per_m": {"xx": -2.09, "yy": 2.05, "xy": -0.64}, "the_crystal's_own_GPa": {"xx": 6.12, "yy": 4.6, "xy": 0.05}}, "r²SCAN+rVV10_polarisation": {"the_crystal's_bound_charge_by_formal_charges": "0.81 e on each face of the cell (34 μC/cm²), positive on the bottom", "opposite_charge_of_the_moved_ions_e": 1, "cations'_mean_shift_against_the_anions_along_x_y_and_the_normal_A": {"in_the_crystal": [0.0, -0.203, -0.181], "in_the_film's_middle": [0.0, -0.2, -0.206]}, "about_that_shift": "The film's is the crystal's, plus the mean change in each middle cation's offset from the centre of the 8 anions that are its nearest in the unstrained crystal.", "that_shift_in_the_middle_along_the_crystal's_as_percent_of_it": 106}, "levels_eV": {"the_top's_vacuum_over_the_bottom's": {"r²SCAN+rVV10": -1.52, "r²SCAN": -1.53, "PBEsol": -1.34, "LDA": -1.29, "HSE06": -1.75}, "about_the_edges": "Against the vacuum beside each face. The film's own edges are its last filled and first empty levels, wherever in the film they lie. The crystal's edges are those of the bulk, placed by the mean potential at the middle layers' cations, so they leave out surface states and confinement.", "the_film's_own_edges": {"r²SCAN+rVV10": {"top": {"ionisation_energy": 5.38, "electron_affinity": 1.7}, "bottom": {"ionisation_energy": 6.91, "electron_affinity": 3.23}, "gap": 3.68}, "one-shot HSE06": {"top": {"ionisation_energy": 6.14, "electron_affinity": 1.34}, "bottom": {"ionisation_energy": 7.67, "electron_affinity": 2.87}, "gap": 4.8}, "HSE06": {"top": {"ionisation_energy": 5.93, "electron_affinity": 1.39}, "bottom": {"ionisation_energy": 7.68, "electron_affinity": 3.14}, "gap": 4.54}}, "the_crystal's_edges": {"r²SCAN+rVV10": {"top": {"ionisation_energy": 5.91, "electron_affinity": 1.46}, "bottom": {"ionisation_energy": 7.44, "electron_affinity": 2.99}, "gap": 4.45}, "one-shot HSE06": {"top": {"ionisation_energy": 6.65, "electron_affinity": 0.98}, "bottom": {"ionisation_energy": 8.18, "electron_affinity": 2.51}, "gap": 5.68}, "HSE06": {"top": {"ionisation_energy": 6.52, "electron_affinity": 0.94}, "bottom": {"ionisation_energy": 8.27, "electron_affinity": 2.69}, "gap": 5.58}}, "change_in_the_crystal's_ionisation_energy_from_the_bare_film_as_the_faces'_mean": {"r²SCAN+rVV10": 0.15, "one-shot HSE06": 0.15, "HSE06": 0.19, "methods_agree_on_the_sign": "yes"}}, "r²SCAN+rVV10_structure": {"about": "Coordinations are Hoppe's effective ones, with their weighted bond lengths. An anion's charge is Bader's, with its hydrogens'. A face's anions are those down to 1.2 Å under its outer layer of cations.", "space_group_within_0.05_A": "P1", "its_cut_leaves_two_like_faces": false, "the_crystal": {"coordination": 6.7, "bond_A": 2.147, "bader_charge_e": 2.68, "anions": ["4 O on 3 cations at 2.12 Å, -1.33 e", "4 O on 4 cations at 2.20 Å, -1.35 e"]}, "layers_of_cations_from_the_top": {"coordination": [4.9, 6.5, 6.7, 6.8, 6.8, 6.8, 6.3, 5.6], "bond_A": [2.072, 2.145, 2.146, 2.149, 2.147, 2.147, 2.126, 2.091], "bader_charge_e": [2.6, 2.67, 2.67, 2.68, 2.67, 2.67, 2.64, 2.63]}, "spacings_between_them_A": [1.59, 1.895, 1.756, 1.826, 1.75, 1.955, 1.381], "their_changes_from_the_crystal's_percent": [-11.4, 5.5, -2.2, 1.7, -2.5, 8.9, -23.1], "each_face's_anions_and_any_foreign_ones_inside": {"top": ["1 O on 2 cations at 1.98 Å, -1.25 e", "3 O on 3 cations at 2.16 Å, -1.32 e", "1 OH on 2 cations at 2.24 Å, -0.71 e"], "bottom": ["1 O on 2 cations at 1.98 Å, -1.23 e", "3 O on 3 cations at 2.12 Å, -1.30 e", "1 OH on 1 cation at 1.94 Å, -0.63 e"]}, "cell_A": [[5.114, 0.0, 0.0], [0.0, 7.414, 0.0], [0.0, 0.0, 29.8]], "fractional_positions": {"H": "0.0847 0.9883 0.7656; 0.0867 0.1522 0.2344", "O": "0.8958 0.9877 0.7627; 0.5670 0.4762 0.7359; 0.0599 0.6113 0.7292; 0.4646 0.0080 0.7282; 0.0566 0.2381 0.6988; 0.4567 0.7357 0.6731; 0.9208 0.8625 0.6700; 0.5211 0.2598 0.6679; 0.9356 0.5017 0.6380; 0.5370 0.9941 0.6132; 0.0679 0.1187 0.6095; 0.4676 0.5173 0.6087; 0.0641 0.7606 0.5773; 0.4610 0.2532 0.5527; 0.9290 0.3775 0.5489; 0.5328 0.7749 0.5487; 0.9319 0.0193 0.5166; 0.5397 0.5112 0.4932; 0.4599 0.0319 0.4889; 0.0670 0.6332 0.4886; 0.0657 0.2787 0.4561; 0.4564 0.7728 0.4328; 0.5418 0.2842 0.4287; 0.9275 0.8902 0.4282; 0.9929 0.5372 0.3868; 0.4960 0.5396 0.3742; 0.5353 0.0279 0.3712; 0.0549 0.1385 0.3671; 0.0166 0.8080 0.3296; 0.4216 0.2905 0.3145; 0.4862 0.7811 0.3114; 0.9072 0.4227 0.3063; 0.1190 0.0547 0.2546", "Hf": "0.7103 0.2256 0.7272; 0.2554 0.4877 0.6791; 0.7267 0.7376 0.6132; 0.2671 0.9978 0.5537; 0.7280 0.2531 0.4926; 0.2797 0.5081 0.4354; 0.7170 0.7766 0.3709; 0.2675 0.0200 0.3138", "Zr": "0.7393 0.7517 0.7254; 0.2654 0.0092 0.6668; 0.7371 0.2751 0.6055; 0.2625 0.5310 0.5472; 0.7359 0.7910 0.4857; 0.2590 0.0476 0.4254; 0.7284 0.3022 0.3588; 0.2208 0.5544 0.3232"}}, "notes_on_the_results": {"doubts": ["The bare film that its change counts from is only metastable, 0.18 J/m² over one that has left the phase, in r²SCAN+rVV10."]}, "run_times": ["a crystal's r²SCAN+rVV10 relaxation in VASP, with steps from PET-MAD, 3 runs (12 atoms): 255 to 385 s each on 16 vCPUs (AMD EPYC, Intel Xeon).", "a search of the faces with the learned potential PET-MAD, 5 runs (48 to 51 atoms): 265 to 416 s each on 16 vCPUs (AMD EPYC, Intel Xeon).", "a film's r²SCAN+rVV10 relaxation in VASP, with steps from PET-MAD, 9 runs (48 to 51 atoms): 496 to 1,345 s each on 16 vCPUs (AMD EPYC, Intel Xeon).", "relaxations with the learned potential PET-MAD, 6 runs (48 to 51 atoms): 40 to 151 s each on 8 vCPUs (AMD EPYC, Intel Xeon).", "a film's single points in VASP, in r²SCAN+rVV10, r²SCAN, PBEsol and the LDA, with Bader's charges by critic2, 2 runs (48 to 51 atoms): 678 to 732 s each on 16 vCPUs (AMD EPYC).", "a film's one-shot HSE06 single point in VASP, after one in r²SCAN+rVV10, 2 runs (48 to 51 atoms): 865 to 882 s each on 16 vCPUs (AMD EPYC, Intel Xeon).", "a film's HSE06 single point in VASP, after one in r²SCAN+rVV10, 2 runs (48 to 51 atoms): 5,737 to 7,601 s each on 32 vCPUs (AMD EPYC, Intel Xeon).", "a crystal's single points in VASP, in r²SCAN+rVV10, r²SCAN, PBEsol and the LDA, with Bader's charges by critic2, 2 runs (12 atoms): 143 to 198 s each on 8 vCPUs (AMD EPYC, Intel Xeon).", "a crystal's one-shot HSE06 single point in VASP, after one in r²SCAN+rVV10, 4 runs (12 atoms): 174 to 288 s each on 8 vCPUs (AMD EPYC).", "a crystal's HSE06 single point in VASP, after one in r²SCAN+rVV10, 4 runs (12 atoms): 929 to 1,161 s each on 32 vCPUs (AMD EPYC).", "a crystal's single points in VASP, in r²SCAN+rVV10, r²SCAN, PBEsol and the LDA, with Bader's charges by critic2, 2 runs (12 atoms): 169 to 322 s each on 16 vCPUs (AMD EPYC).", "a molecule's r²SCAN+rVV10 relaxation in VASP, and its single points in the other functionals (3 atoms): 457 s on 16 vCPUs (AMD EPYC)."]}